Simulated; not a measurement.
{"formula": "Rb3SrCd2Br9", "space_group": "P-3m1", "property": "refractive index and optical absorption", "method": {"name": "r²SCAN+rVV10 by independent particles, moved to HSE06's gap, without excitons, local fields, phonons or spin–orbit coupling", "program": "dft", "known_error": "In our tests on 54 crystals with direct gaps over 1.2 eV, it missed the refractive index measured below the gap by 3% on average, while Abbe numbers were about a quarter too high, and absorption near the edge was often only half the measured."}, "notes": ["The onsets share the error of HSE06's gap. In our tests on 31 oxides and halides of Zn, Cd, Ga, In, Ge, Sn or Sb, HSE06's gap was nearly always narrower than the measured one, by 0.55 eV on average.", "The remaining notes are on the crystal's structure and ground state.", "The gap of a halide in r²SCAN+rVV10 is typically 25 to 35% too narrow, by our tests."], "caution": "Some of these results are doubtful; see the notes after them.", "values": {"refractive_index_at_long_wavelengths": 1.78, "electronic_permittivity": 3.19, "refractive_index_at_589_nm": 1.83, "birefringence_at_long_wavelengths": 0.0, "birefringence_at_589_nm": 0.001, "abbe_number": 24, "onset_of_direct_absorption_at_1_per_μm_eV": 3.82, "onset_above_band_gap_eV": 0.41, "onset_of_direct_absorption_at_10_per_μm_eV": 4.82, "direct_absorption_at_589_nm_per_μm": 0, "efficiency_of_an_ideal_solar_cell_0.5_μm_thick_by_direct_absorption_percent": 0.3}, "structure": {"cell": {"a": 7.864, "c": 9.868}, "sites": [["Rb", "1a", 0, 0, 0], ["Rb", "2d", "1/3", "2/3", 0.3], ["Sr", "1b", 0, 0, 0.5], ["Cd", "2d", "1/3", "2/3", 0.8401], ["Br", "3e", 0.5, 0, 0], ["Br", "6i", 0.1703, 0.8297, 0.6827]], "relaxed_in": "r²SCAN+rVV10", "starting_structure": "a calculated one from the Alexandria database"}, "ground_state": {"method": "r²SCAN+rVV10", "program": "dft", "energy_above_hull_meV_per_atom": 68, "magnetic_order": "none"}, "notes_on_the_results": {"notes": ["Every transition is moved up by 0.57 eV, which makes the least direct gap 3.43 eV, as in HSE06. That is also its band gap, to within 0.02 eV.", "The transition across r²SCAN+rVV10's least direct gap, at Γ, is weak: its Kane energy 2|p|²/m is 0.08 eV, as a mean over polarisations (0.11 across c and 0.00 along c). That is summed over the 2 transitions within about 0.03 eV of the lowest. The first transition at that point whose mean Kane energy is 1 eV or more lies 0.39 eV higher.", "Direct absorption that is under 1 per μm, but can still matter in a thick piece, begins at the least direct gap of 3.43 eV.", "The polarisations' onsets lie close together: their spread, from where one reaches 1 per μm to where all do, is 0.02 eV.", "Up to 10 eV, the mean ε₂, smoothed by 0.1 eV, has peaks of 0.98 at 5.1 eV, 4.8 at 7.5 eV and 4.9 at 8.5 eV.", "Spin–orbit coupling, which is left out, narrows the least direct gap by 0.15 eV, and may move the onsets by as much."]}, "run_times": {"this_property": ["HSE06 single point with band energies (15 atoms, 18 k-points, bands at 3 k-points): 44 s on 16 vCPUs (Intel Xeon).", "r²SCAN+rVV10 single point with independent-particle optics (15 atoms, 36 k-points, 165 bands, k·p interpolation between the k-points): 78 s on 4 vCPUs (Intel Xeon).", "r²SCAN+rVV10 single point with independent-particle optics (15 atoms, 36 k-points, 1 k-point for the optics, 42 empty bands): 47 s on 4 vCPUs (Intel Xeon).", "Together these used 20 vCPU-minutes."]}}